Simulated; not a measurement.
{"formula": "BaAg2SnTe3S", "space_group": "P1", "property": "relaxed structure and formation energy", "method": {"name": "r²SCAN+rVV10", "program": "dft", "known_error": "On compounds with a large volume per atom in our tests, it missed measured formation enthalpies by 0.06 eV per atom and volumes by 1.7% on average. Its competing phases and elements may have used any of our builds. Put on one zero, their energies agreed within 0.13 meV per atom in nine of ten, but about one magnetic run in fifty ended in another state."}, "notes": ["The values with spin–orbit coupling rest on a further run, with no atom moved. All the others leave it out.", "The hull is built from a list of measured and predicted phases of these elements, in the same method. Most of those were relaxed by a learned potential and then loosely by DFT, which in a few left the potential's cell as it was.", "In our tests the cohesive energies of 22 transition metals missed by 0.4 eV per atom on average, and a compound carries its elements' errors in proportion.", "A label such as Ag1 counts that element's sites, in the structure's order.", "Our list of phases has no other structure of this formula, so none was compared.", "r²SCAN+rVV10 puts Cu's and Ag's filled d levels too high, so such a compound's gap is typically 0.6 to 1.1 eV too narrow, and can close."], "caution": "Some of these results are doubtful; see the notes after them.", "structure": {"cell": {"a": 6.912, "b": 6.779, "c": 6.979, "alpha": 109.98, "beta": 116.33, "gamma": 101.41}, "sites": [["Ag", "1a", 0, 0, 0], ["Ag", "1a", 0.3973, 0.4236, 0.1757], ["Ba", "1a", 0.1576, 0.7306, 0.502], ["Sn", "1a", 0.7132, 0.1859, 0.5116], ["Te", "1a", 0.0961, 0.5794, 0.9205], ["Te", "1a", 0.3243, 0.2535, 0.4969], ["Te", "1a", 0.6582, 0.1785, 0.0923], ["S", "1a", 0.7365, 0.8468, 0.5468]], "relaxed_in": "r²SCAN+rVV10", "before_relaxation": {"source": "a calculated one from the Open Quantum Materials Database", "space_group": "P1", "cell": {"a": 6.956, "b": 7.006, "c": 7.117, "alpha": 111.05, "beta": 116.08, "gamma": 100.72}, "sites": [["Ag", "1a", 0, 0, 0], ["Ag", "1a", 0.3723, 0.3717, 0.0543], ["Ba", "1a", 0.1693, 0.6868, 0.532], ["Sn", "1a", 0.6885, 0.1545, 0.5314], ["Te", "1a", 0.0588, 0.5556, 0.9392], ["Te", "1a", 0.2795, 0.1867, 0.4929], ["Te", "1a", 0.6546, 0.1507, 0.1221], ["S", "1a", 0.7198, 0.8197, 0.5524]]}}, "values": {"formation_energy_eV_per_atom": -0.691, "energy_above_hull_meV_per_atom": 55, "cohesive_energy_eV_per_atom": 3.52, "band_gap_eV": 0.33, "gap_is_direct": true, "least_direct_gap_eV": 0.33, "density_g_per_cm3": 5.87, "volume_Å3_per_atom": 31.33, "magnetic_order": "none", "formation_energy_with_spin_orbit_eV_per_atom": -0.686, "band_gap_with_spin_orbit_eV": 0.35, "least_direct_gap_with_spin_orbit_eV": 0.35, "dimensions_of_bonding": 3, "is_polar": true, "nearest_neighbours_Å": {"Sn–S": 2.42, "Ag–S": 2.51, "Ag–Te": 2.74, "Sn–Te": 2.75, "Ba–S": 3.28}, "neighbours": {"Ag1 and Ag2": "1 S at 2.51 to 2.70 Å, 3 Te at 2.74 to 3.07 Å and 1 Ag at 2.96 Å [AgSTe₃, with angles of 87 to 168°]", "Ba": "2 S at 3.28 and 3.77 Å, 6 Te at 3.52 to 3.64 Å and 1 Ag at 3.71 Å [BaS₂Te₆ triangular dodecahedron]", "Sn": "1 S at 2.42 Å and 3 Te (1 at 2.75, 1 at 2.76 and 1 at 2.78 Å) [SnSTe₃ tetrahedron, angles 103 to 116°]", "Te1": "2 Ag at 2.74 and 2.98 Å, 1 Sn at 2.75 Å and 2 Ba at 3.57 and 3.63 Å", "Te2": "2 Ag at 2.74 and 3.02 Å, 1 Sn at 2.78 Å and 2 Ba at 3.52 and 3.64 Å", "Te3": "1 Sn at 2.76 Å, 2 Ag at 2.79 and 3.07 Å and 2 Ba at 3.58 and 3.59 Å", "S": "1 Sn at 2.42 Å, 2 Ag at 2.51 and 2.70 Å and 2 Ba at 3.28 and 3.77 Å"}, "shortest_distances_of_other_pairs_Å": {"Ag–Sn": 3.51}, "lowest_mixture_of_other_formulas": [{"formula": "Ba2SnTe2S2", "space_group": "P2_1/m", "share_of_atoms": 0.438, "formation_energy_eV_per_atom": -1.533, "structure_is_by_analogy": true}, {"formula": "Ag2Te", "space_group": "P2_1/c", "share_of_atoms": 0.281, "formation_energy_eV_per_atom": -0.081, "structure_is_from": "the Materials Project"}, {"formula": "AgSnTe2", "space_group": "R-3m", "share_of_atoms": 0.25, "formation_energy_eV_per_atom": -0.208, "structure_is_by_analogy": true}, {"formula": "Te", "share_of_atoms": 0.031}], "energy_above_that_mixture_meV_per_atom": 55}, "notes_on_the_results": {"notes": ["DFT reaches this structure both by itself and after a learned potential has taken the relaxation's first steps. No distortion of lower symmetry was looked for, except any that an order of spins or orbitals brings, so the crystal may be unstable against one.", "With a gap as narrow as this crystal's, r²SCAN+rVV10 can put the wrong valley lowest, as it does in Ge.", "The crystal's relaxation moved far from the starting structure.", "Through its 3 Te and 1 S, Ag1 shares edges with 4 Ba, and corners with 4 Ag (Ag–Te/S–Ag 62 to 168°) and 4 Sn. Through its 3 Te and 1 S, Ag2 shares a face with 1 Ba, edges with 1 Ba and 1 Sn, and corners with 4 Ag (Ag–Te/S–Ag 62 to 168°), 3 Ba and 2 Sn. Through its 6 Te and 2 S, Ba shares a face with 1 Ag, edges with 5 Ag and 2 Sn, and corners with 3 Ag, 8 Ba and 4 Sn. Through its 3 Te and 1 S, Sn shares edges with 1 Ag and 2 Ba, and corners with 6 Ag and 4 Ba.", "The formation energy is relative to fcc Ag, bcc Ba, grey Sn, trigonal Te and orthorhombic S₈.", "No moments survive from a start with parallel spins.", "The band gap is direct, at the zone-boundary point k = (0.5, 0.5, −0.5). Here k is in the reciprocal axes of the conventional cell.", "Spin–orbit coupling changes the gap by at most a third, and on average narrows the direct gaps by under a third of the least one, so the bands are taken not to be inverted by it."]}, "run_times": {"relaxation_and_ground_state": ["The learned potential PET-MAD, first guess at the structure, which DFT may not use (8 atoms): 11 s on 4 vCPUs (Intel Xeon).", "r²SCAN+rVV10 single point, 2 runs (8 atoms): 23 s (4×4×4 k-mesh) and 37 s (48 k-points, spin-polarised) on 4 vCPUs (AMD EPYC).", "r²SCAN+rVV10 single point, 4 runs (8 atoms): from 15 s (48 k-points, spin-polarised) to 21 s (6×6×6 k-mesh) on 16 vCPUs (AMD EPYC), summing to 71 s.", "r²SCAN+rVV10 relaxation, 2 runs (8 atoms): 22 s (48 k-points, 11 steps) and 34 s (80 k-points, 8 steps) on 16 vCPUs (AMD EPYC).", "r²SCAN+rVV10 single point with band energies, 2 runs (8 atoms, 120 k-points): 15 s (bands at 7 k-points) and 26 s (bands at 260 k-points) on 16 vCPUs (AMD EPYC).", "r²SCAN+rVV10+SOC single point with band energies, 2 runs (8 atoms, 4×4×4 k-mesh): 30 s (bands at 13 k-points) and 50 s (with a search for the band edges over many further k-points) on 16 vCPUs (AMD EPYC).", "Together these used 71 vCPU-minutes."]}}